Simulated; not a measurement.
{"formula": "NaSb(PO4)2", "space_group": "C2/m", "property": "effective masses", "method": {"name": "r²SCAN without spin–orbit coupling or phonons, as the bare bands' conductivity masses, averaged over each edge's carriers at 300 K", "program": "The DFT code and BoltzTraP2 26.3.1", "known_error": "In our tests against HSE06 with spin–orbit coupling, r²SCAN's mean masses were 8% off for the electrons of 12 semiconductors and 13% off for the holes of nine, which were mostly too light."}, "notes": ["A carrier's mass is the harmonic mean over directions.", "The distance to the next band is the least at one k-point, among the states within 0.1 eV of the edge.", "Coordinates of k are in the reciprocal axes of the conventional cell.", "The remaining notes are on the crystal's structure and ground state.", "The gap in r²SCAN is typically 20 to 30% too narrow, by our tests."], "values": {"electron_mass_mₑ": 0.95, "electron_masses_by_direction_mₑ": {"along b": 0.51, "at 6° from a": 1.4, "at 6° from the normal to the ab plane": 2.1}, "electron_density_of_states_mass_mₑ": 1.0, "effective_density_of_conduction_states_at_300_K_per_cm3": 2.7e+19, "conduction_bottom_at": "Γ", "distance_to_the_next_conduction_band_eV": 3.59, "hole_mass_mₑ": 2.3, "hole_masses_by_direction_mₑ": {"at 19° from [101]": 1.5, "along b": 1.9, "at 14° from [10−1]": 18}, "hole_density_of_states_mass_mₑ": 3.2, "effective_density_of_valence_states_at_300_K_per_cm3": 1.4e+20, "valence_top_at": "zone-boundary point k = (1, 0, 0)", "distance_to_the_next_valence_band_eV": 0.46}, "structure": {"cell": {"a": 8.009, "b": 5.22, "c": 7.369, "beta": 89.99}, "sites": [["Na", "2a", 0, 0, 0], ["Sb", "2c", 0, 0, 0.5], ["P", "4i", 0.3543, 0, 0.2824], ["O", "4i", 0.2395, 0, 0.4534], ["O", "4i", 0.2733, 0, 0.1038], ["O", "8j", 0.0297, 0.259, 0.693]], "relaxed_in": "r²SCAN", "starting_structure": "a calculated one, made by putting other elements into a structure from the Materials Project or the Crystallography Open Database and relaxing it with the learned potential PET-OMat"}, "ground_state": {"method": "r²SCAN", "program": "dft", "energy_above_hull_meV_per_atom": 9, "magnetic_order": "none"}, "run_times": {"this_property": ["r²SCAN single point with band energies (12 atoms, 60 k-points, bands at 105 k-points): 26 s on 4 vCPUs (Intel Xeon).", "r²SCAN single point with band energies, 4 runs (12 atoms, 60 k-points): from 7 s (bands at 256 k-points) to 19 s (bands at 320 k-points) on 16 vCPUs, summing to 53 s.", "BoltzTraP2, band interpolation and Boltzmann transport (12 atoms, 3 bands, 612 irreducible k-points): 8 s on 4 vCPUs (Intel Xeon).", "Together these used 16 vCPU-minutes."]}}